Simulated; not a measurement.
{"formula": "ScTaIr2Sb2", "space_group": "Pmn2_1", "property": "refractive index and optical absorption", "method": {"name": "r²SCAN by independent particles, moved to HSE06's gap, without excitons, local fields, phonons or spin–orbit coupling", "program": "dft", "known_error": "In our tests on 54 crystals with direct gaps over 1.2 eV, it missed the refractive index measured below the gap by 3% on average, while Abbe numbers were about a quarter too high, and absorption near the edge was often only half the measured."}, "notes": ["If p, d or f levels of Ir and Sb form a band edge, spin–orbit coupling mixes them, which can brighten a weak or forbidden transition, though not one that parity forbids, and can shrink the spread between polarisations.", "The onsets share the error of HSE06's gap. In our tests on nine compounds of Pd, Pt or Ir without moments, none an oxide, fluoride or chloride, HSE06 missed the measured gap by 0.3 eV on average, either way.", "The remaining notes are on the crystal's structure and ground state.", "With spin–orbit coupling a gap in r²SCAN is usually too narrow, so it needn't be nearer the real one than the gap without."], "caution": "Some of these results are doubtful; see the notes after them.", "structure": {"cell": {"a": 4.419, "b": 8.841, "c": 6.244}, "sites": [["Sc", "2a", 0, 0.1243, 0], ["Ta", "2a", 0, 0.623, 0.013], ["Ir", "2a", 0, 0.3865, 0.2726], ["Ir", "2a", 0, 0.8612, 0.2415], ["Sb", "2a", 0, 0.12, 0.4972], ["Sb", "2a", 0, 0.6315, 0.5181]], "relaxed_in": "r²SCAN", "starting_structure": "a calculated one from the Open Quantum Materials Database"}, "values": {"refractive_index_at_long_wavelengths": 3.73, "electronic_permittivity": 13.9, "refractive_index_at_589_nm": 4.45, "refractive_index_at_589_nm_by_polarisation": {"along a": 4.44, "along b": 4.45, "along c": 4.45}, "birefringence_at_long_wavelengths": 0.014, "birefringence_at_589_nm": 0.011, "abbe_number": null, "onset_of_direct_absorption_at_1_per_μm_eV": 2.12, "onset_above_band_gap_eV": 0.84, "onset_of_direct_absorption_at_10_per_μm_eV": 2.49, "direct_absorption_at_589_nm_per_μm": 0.93, "efficiency_of_an_ideal_solar_cell_0.5_μm_thick_by_direct_absorption_percent": 11.7}, "ground_state": {"method": "r²SCAN", "program": "dft", "energy_above_hull_meV_per_atom": 0, "magnetic_order": "none"}, "notes_on_the_results": {"notes": ["Every transition is moved up by 0.46 eV, which makes the least direct gap 1.64 eV, as in HSE06. The band gap in HSE06 is 1.28 eV, and without phonons nothing is absorbed between the two.", "The transition across r²SCAN's least direct gap, at Γ, is forbidden or nearly so: its Kane energy 2|p|²/m is under 0.01 eV. The first transition at that point whose mean Kane energy is 1 eV or more lies 0.65 eV higher.", "Direct absorption that is under 1 per μm, but can still matter in a thick piece, begins at the least direct gap of 1.64 eV.", "Some polarisation reaches 1 per μm at 2.00 eV, and at 2.25 eV all of them do, a spread of 0.25 eV. By axis, it is first reached at 2.00 eV along a, 2.25 eV along b and 2.12 eV along c.", "Up to 9 eV, the mean ε₂, smoothed, has peaks of 25 at 3.5 eV and 16 at 5.5 eV.", "Light of 589 nm lies above the direct gap, so the index there is the real part of a complex one, which we haven't tested and which can change fast with the wavelength. The mean index rises by 0.8257 from 656 to 486 nm, for an Abbe number of 4.2, which doesn't count, since the crystal absorbs at or near those wavelengths.", "Sunlight (AM1.5G) offers 36.3 mA/cm² above the band gap of 1.28 eV, of which a film 500 nm thick on a mirror, with no reflection at its front, absorbs 13.2 by direct transitions. With only the radiative loss of a perfect absorber with that gap, a film's efficiency would be 11.7%. With so indirect a gap a real film also absorbs with a phonon's help, as silicon does, and could be far more efficient.", "Spin–orbit coupling, which is left out, narrows the least direct gap by 0.09 eV, and may move the onsets by as much.", "The remaining notes are on the crystal's structure and ground state.", "Without spin–orbit coupling, a narrow gap in r²SCAN of a compound of Sb, Te, Hg or Tl can be too wide as well as too narrow."]}, "run_times": {"this_property": ["HSE06 single point with band energies (12 atoms, 90 k-points, bands at 4 k-points): 63 s on 16 vCPUs (AMD EPYC).", "r²SCAN single point with independent-particle optics, 2 runs (12 atoms, 140 k-points): 61 s (1 k-point for the optics, 58 empty bands) and 11 min (88 empty bands) on 4 vCPUs (AMD EPYC).", "Together these used 66 vCPU-minutes."]}}